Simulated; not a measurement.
{"material": "amorphous C₅₈B₄₂ at 1.859 g/cm³", "nominal_atomic_percent": {"B": 42.0, "C": 58.0}, "how_its_cells_were_made": "Learned potentials (NEPs) cooled 6 melts of about 100 atoms (starting temperature 3200 to 3400 K) at 7.2 to 29 K/ps, at the stated density. Of several coolings of each, the amorphous one of lowest energy was annealed by the learned potential PET-MAD. The amorphous ones were 4 from NEP89. VASP, in r²SCAN+rVV10 without spin, then relaxed each glass's atoms at 0 K. Springs hindered gas molecules from forming while it was hot. The density is an input. So fast a quench leaves far more dangling bonds than a real film has, and the composition may really crystallise or unmix.", "cell": "Number 2 of 4. One cell's values scatter about the glass's.", "atoms_in_the_cell": {"B": 42, "C": 58}, "structure": {"method": "A learned potential's quench, last relaxed in r²SCAN+rVV10 by our DFT code.", "cubic_cell_side_angstrom": 10.092, "positions_angstrom": {"B": [[3.38, 3.82, 1.87], [2.93, 1.78, 3.98], [0.26, 2.96, 2.92], [6.93, 9.28, 4.64], [10.01, 9.27, 1.7], [5.86, 2.08, 9.46], [8.13, 5.61, 4.54], [9.94, 7.72, 4.04], [4.54, 0.92, 5.85], [0.81, 2.47, 8.76], [8.65, 5.86, 0.93], [2.27, 0.48, 1.28], [2.57, 7.25, 3.79], [3.66, 8.38, 5.46], [3.84, 4.17, 9.76], [3.79, 5.9, 3.51], [8.96, 0.15, 3.79], [0.99, 1.75, 5.13], [5.86, 9.88, 2.63], [8.02, 0.38, 5.19], [2.1, 3.99, 4.09], [0.68, 5.42, 4.96], [2.81, 5.62, 6.19], [5.85, 1.17, 1.37], [5.85, 7.85, 4.18], [9.53, 1.58, 6.96], [5.41, 5.97, 4.18], [3.51, 6.73, 8.49], [6.97, 9.65, 1.23], [6.84, 1.52, 7.37], [0.15, 0.95, 9.72], [1.4, 5.33, 1.98], [8.49, 2.24, 9.32], [1.3, 9.98, 7.88], [6.6, 3.66, 1.15], [3.36, 9.52, 9.7], [9.63, 3.14, 1.17], [1.36, 9.75, 3.87], [2.23, 7.25, 5.6], [6.6, 3.61, 5.07], [3.85, 6.73, 4.97], [1.36, 3.55, 6.59]], "C": [[1.55, 2.51, 3.79], [7.07, 0.74, 2.24], [8.49, 7.1, 4.22], [6.62, 5.1, 4.57], [4.73, 1.39, 8.54], [3.6, 0.96, 9.36], [9.84, 2.49, 9.92], [9.72, 6.93, 0.92], [7.4, 7.91, 4.23], [7.72, 8.46, 0.72], [7.18, 6.1, 0.57], [0.26, 0.95, 8.19], [5.5, 2.57, 0.85], [2.57, 8.25, 2.52], [8.01, 1.48, 6.31], [1.94, 8.9, 8.85], [1.83, 9.02, 0.27], [6.23, 5.05, 0.55], [4.61, 6.57, 9.58], [5.22, 1.18, 7.25], [7.2, 2.0, 8.79], [7.88, 2.85, 5.56], [1.94, 4.53, 5.54], [9.0, 4.59, 1.66], [4.96, 5.26, 10.0], [5.43, 9.33, 4.02], [2.73, 8.03, 8.06], [3.14, 5.49, 7.68], [5.41, 9.77, 1.1], [8.08, 3.49, 1.85], [2.7, 9.71, 2.63], [3.87, 2.92, 0.77], [3.2, 0.26, 3.78], [2.83, 4.8, 2.83], [1.03, 6.71, 1.32], [4.7, 8.91, 0.21], [1.08, 6.87, 4.51], [5.26, 2.9, 4.99], [0.83, 0.07, 0.74], [0.14, 2.64, 6.1], [9.15, 3.5, 5.49], [3.17, 1.58, 0.43], [9.1, 8.22, 0.99], [1.43, 0.24, 5.32], [8.31, 1.16, 2.83], [4.17, 9.77, 4.8], [1.79, 9.66, 6.49], [1.9, 7.88, 1.34], [4.17, 2.25, 4.86], [0.27, 4.29, 2.11], [6.77, 7.43, 0.37], [5.38, 7.68, 10.08], [0.01, 9.22, 3.31], [2.84, 4.33, 8.51], [1.8, 3.45, 8.07], [2.58, 8.43, 6.62], [8.87, 2.44, 2.58], [9.35, 4.78, 4.98]]}}, "density": {"method": "It's an input.", "g_per_cm3": 1.86}, "pressure": {"method": "The static pressure at that density, in r²SCAN+rVV10 by our DFT code.", "known_error": "It was within 1.5 GPa of VASP's in 19 films. It depends on the quench, and isn't a prediction of a deposited film's stress.", "gpa": -4.9}, "thermal_conductivity": {"method": "Calculated by the harmonic theory of Allen and Feldman, in r²SCAN+rVV10 without spin, by our plane-wave PAW DFT code. That relaxed the cell's atoms again at its volume, to 0.003 eV/Å, and found its force constants by perturbation theory, at 500 eV and the k-point (¼, ¼, ¼). They were interpolated to 4×4×4 wavevectors. The long-ranged forces of the Born charges are left out in this cell, where the filled and empty levels at that k-point, which may be a defect's, lie within 0.5 eV, and the levels there are smeared by 0.05 eV. A mode's diffusivity sums its couplings to the others by the heat flux, and we gave that sum's delta function a Gaussian's standard deviation of 2.3 meV, which is four spacings of the lower half of the modes. The modes have Bose–Einstein statistics, and the structure is frozen at every temperature. Anharmonicity, the long free paths of sound waves, any electrons' heat and a film's interfaces are left out.", "known_error": "It failed its check, and can read far too low. For 17 films of silicon nitride, silicon and carbon at room temperature, it gave a median 0.7 of the measured value, and 0.4 to 1.0 for eight in ten. It told them apart no better than one constant does. Hydrogenated silicon came out at a third of the measured value, and a bulk diamond-like carbon at under a tenth. Three carbon films read 0.8 to 1.5 at room temperature, and 0.4 to 0.9 at 100 K.", "cautions": ["Some of these results are doubtful; see the notes after them."], "at_300_k_w_per_m_k": 1.54, "along_x_y_and_z_at_300_k_w_per_m_k": [1.65, 1.74, 1.22], "by_temperature_w_per_m_k": {"100 K": 0.418, "150 K": 0.745, "200 K": 1.05, "250 K": 1.32, "300 K": 1.54, "400 K": 1.84, "500 K": 2.04, "600 K": 2.17}, "notes_on_the_results": {"cautions": ["In this cell, halving or doubling the Gaussian changes the value at 100 K by 14%."]}}, "notes_on_the_results": {"remarks": ["2 of the 6 melts ended with crystallites or stacked layers, and are left out."]}, "run_times": ["r²SCAN+rVV10 relaxation, perturbation theory and Allen–Feldman sums in our DFT code (100 atoms): 371 s on 16 vCPUs (AMD EPYC)."]}